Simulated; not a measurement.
{"formula": "Co2Ni7Pt2", "space_group": "C2/m", "property": "relaxed structure and formation energy", "method": {"name": "r²SCAN", "program": "dft", "known_error": "On magnetic metals in our tests, it missed measured formation enthalpies by 0.08 eV per atom and volumes by 2% on average. Its competing phases and elements may have used any of our builds. Put on one zero, their energies agreed within 0.13 meV per atom in nine of ten, but about one magnetic run in fifty ended in another state."}, "notes": ["A learned potential took the relaxation's first steps, and DFT finished it. No distortion of lower symmetry was looked for, except any that an order of spins or orbitals brings, so the crystal may be unstable against one.", "The values with spin–orbit coupling rest on a further run, with no atom moved and the spins started along c. All the others leave it out.", "The hull is built from a list of measured and predicted phases of these elements, in the same method. Most of those were relaxed by a learned potential and then loosely by DFT, which in a few left the potential's cell as it was.", "In our tests the cohesive energies of 22 transition metals missed by 0.4 eV per atom on average, and a compound carries its elements' errors in proportion.", "The states at the Fermi level are averaged over about 0.1 eV.", "A label such as Ni1 counts that element's sites, in the structure's order.", "The formation energy is relative to ferromagnetic fcc Co (lower in r²SCAN than its usual form), ferromagnetic fcc Ni and fcc Pt.", "Our list of phases has no other structure of this formula, so none was compared.", "r²SCAN puts the magnetic metals Cr, Fe and Co too low in energy beside many of their compounds, so one that has been made can seem unstable, most of all where that element is among its competing phases. In our tests, the formation energies of CoSb, Co₂P, Zr₂Co, HfCo₂, FeGe, FeSi and Cr₃Si lay about 0.1 to 0.2 eV per atom above measured ones, but those of Pt's alloys with Cr or Fe (CrPt₃, FePt, FePt₃ and Fe₃Pt) lay about as far below.", "r²SCAN can give a metal moments that are too large, or that the real one lacks, and can choose the wrong order."], "values": {"formation_energy_eV_per_atom": -0.041, "energy_above_hull_meV_per_atom": 35, "cohesive_energy_eV_per_atom": 4.89, "band_gap_eV": 0.0, "states_at_fermi_level_per_eV_per_atom": 1.06, "unenhanced_sommerfeld_coefficient_mJ_per_K2_per_mol_of_atoms": 2.5, "density_g_per_cm3": 12.01, "volume_Å3_per_atom": 11.55, "magnetic_order": "ferromagnetic", "kind_of_order_is_decided_in_this_method": true, "net_moment_μB_per_formula_unit": 9.79, "formation_energy_with_spin_orbit_eV_per_atom": -0.04, "band_gap_with_spin_orbit_eV": 0.0, "states_at_fermi_level_with_spin_orbit_per_eV_per_atom": 1.07, "dimensions_of_bonding": 3, "is_polar": false, "nearest_neighbours_Å": {"Ni–Ni": 2.4, "Co–Ni": 2.41, "Ni–Pt": 2.51}, "neighbours": {"Co": "9 Ni at 2.41 to 2.53 Å and 3 Co (2 at 2.49 and 1 at 2.52 Å) [cuboctahedron]", "Ni1": "6 Pt (4 at 2.54 and 2 at 2.57 Å) and 6 Ni (2 at 2.63 and 4 at 2.64 Å) [cuboctahedron]", "Ni2": "6 Ni at 2.40 to 2.54 Å, 5 Co (2 at 2.48, 1 at 2.49 and 2 at 2.53 Å) and 1 Pt at 2.53 Å [cuboctahedron]", "Ni3": "3 Co (1 at 2.41 and 2 at 2.50 Å), 7 Ni at 2.48 to 2.63 Å and 2 Pt at 2.57 Å [cuboctahedron]", "Ni4": "1 Co at 2.45 Å, 7 Ni at 2.48 to 2.64 Å and 4 Pt (1 at 2.51, 2 at 2.56 and 1 at 2.75 Å) [cuboctahedron]", "Pt": "10 Ni at 2.51 to 2.75 Å and 2 Pt at 2.69 Å [cuboctahedron]"}, "shortest_distances_of_other_pairs_Å": {"Co–Pt": 3.57}, "lowest_mixture_of_other_formulas": [{"formula": "Ni3Pt", "space_group": "Pm-3m", "share_of_atoms": 0.424, "formation_energy_eV_per_atom": -0.09, "structure_is_from": "the Materials Project"}, {"formula": "Co2NiPt", "space_group": "Cmcm", "share_of_atoms": 0.303, "formation_energy_eV_per_atom": -0.117, "structure_is_from": "our own calculations"}, {"formula": "CoNi8", "space_group": "I4/mmm", "share_of_atoms": 0.273, "formation_energy_eV_per_atom": -0.007, "structure_is_from": "Alexandria"}], "energy_above_that_mixture_meV_per_atom": 35}, "structure": {"cell": {"a": 7.929, "b": 3.604, "c": 9.238, "beta": 105.84}, "sites": [["Co", "4i", 0.3608, 0, 0.5408], ["Ni", "2a", 0, 0, 0], ["Ni", "4i", 0.0895, 0, 0.6278], ["Ni", "4i", 0.1801, 0, 0.2846], ["Ni", "4i", 0.4601, 0, 0.1971], ["Pt", "4i", 0.2722, 0, 0.899]], "relaxed_in": "r²SCAN", "before_relaxation": {"source": "a calculated one from the Alexandria database", "space_group": "C2/m", "cell": {"a": 8.037, "b": 3.63, "c": 9.303, "beta": 105.55}, "sites": [["Co", "4i", 0.3624, 0, 0.5419], ["Ni", "2a", 0, 0, 0], ["Ni", "4i", 0.0899, 0, 0.627], ["Ni", "4i", 0.1798, 0, 0.286], ["Ni", "4i", 0.4583, 0, 0.196], ["Pt", "4i", 0.2727, 0, 0.8985]]}}, "run_times": {"relaxation_and_ground_state": ["The learned potential PET-OMat, first guess at the structure, which DFT may not use (11 atoms): 11 s on 4 vCPUs (AMD EPYC).", "r²SCAN single point, 2 runs (11 atoms): 16 s (288 k-points, light settings) and 24 s (100 k-points, spin-polarised) on 4 vCPUs (AMD EPYC).", "r²SCAN single point, 44 runs (spin-polarised): from 10 s (11 atoms, 288 k-points, light settings) to 1.9 min (22 atoms, 144 k-points, light settings) on 16 vCPUs (AMD EPYC), summing to 23 min.", "r²SCAN relaxation, 5 runs (spin-polarised): from 30 s (11 atoms, 405 k-points, 5 steps) to 3.0 min (22 atoms, 160 k-points, 8 steps) on 16 vCPUs (AMD EPYC), summing to 6.4 min.", "r²SCAN single point (11 atoms, 288 k-points, spin-polarised, light settings): 2.8 min on 16 vCPUs (AMD EPYC).", "r²SCAN single point, 5 runs (22 atoms, 144 k-points, spin-polarised, light settings): 4.7 to 8.2 min each on 32 vCPUs, summing to 31 min.", "r²SCAN single point, with its SCF unconverged, 5 runs (22 atoms, 144 k-points, spin-polarised, light settings): 3.2 to 7.5 min each on 16 vCPUs (AMD EPYC), summing to 26 min.", "r²SCAN single point with band energies, 2 runs (11 atoms, 784 k-points, bands at 241 k-points, spin-polarised): 43 to 45 s each on 16 vCPUs (AMD EPYC).", "r²SCAN single point with density of states (11 atoms, 180 k-points, 1,440-point k-mesh for the density of states, spin-polarised): 31 s on 16 vCPUs (AMD EPYC).", "r²SCAN+SOC single point with density of states (11 atoms, 180 k-points, 1,440-point k-mesh for the density of states): 1.7 min on 16 vCPUs (AMD EPYC).", "Together these used 33 vCPU-hours."]}}